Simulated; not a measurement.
{"formula": "Ba2FeInO5", "space_group": "Imma", "property": "magnetic ordering temperature, exchange couplings and magnons", "method": {"name": "r²SCAN linear response, with a classical Monte Carlo", "program": "The DFT code and UppASD 6.0.2", "known_error": "On insulators it came within a fifth of the measured ordering temperature for 10 of 16 in our first test, but within a quarter for only 3 of 11 in a second, where it gave 0.5 to 5 times the measured one."}, "notes": ["The spins are turned slightly, with all the electrons free to relax, and the energy is mapped on E = −Σ J e·e over pairs of unit vectors, so a positive J favours parallel spins.", "The magnons are from linear spin-wave theory without anisotropy.", "The response is on a k-mesh of 36 points, with 372 empty bands and a smearing of 0.05 eV.", "The response leaves out the U with which the crystal was relaxed.", "The Curie–Weiss temperature is much rougher than an ordering temperature, and can have the wrong sign where couplings compete.", "A coupling's neighbours are the number of such pairs that an atom of its first site has, on average.", "With the same couplings, quantum spins S would have mean-field and Curie–Weiss temperatures (S + 1)/S times as large as these classical ones.", "For Cr, Mn, Fe and Ni, r²SCAN's couplings are about 1.1 to 1.7 times too strong (judging by Alaei et al., arXiv:2504.15764). Classical spins order too low, which partly hides that in the temperature.", "An element's sites are numbered as they come in the structure.", "The remaining notes are on the crystal's structure and ground state.", "In our tests on oxides, the gap in r²SCAN with a U missed measured ones by 0.5 eV on average, and was about as often too wide as too narrow.", "r²SCAN+U can choose the wrong magnetic order, or give one to a crystal that really has none."], "caution": "Some of these results are doubtful; see the notes after them.", "values": {"neel_temperature_K": null, "mean_field_temperature_K": 892, "curie_weiss_temperature_K": -893, "model_keeps_the_order": true, "magnon_bandwidth_meV": 98, "fastest_magnon_speed_km_per_s": 44, "slowest_magnon_speed_km_per_s": 3.7, "mean_spins_with_what_they_induce_μB": {"Fe": 4.72}, "chief_couplings": [{"pair": "Fe–Fe", "distance_Å": 3.77, "neighbours": 2, "spins": "opposed", "J_meV": -114.7}, {"pair": "Fe–Fe", "distance_Å": 4.84, "neighbours": 2, "spins": "opposed", "J_meV": -0.43}, {"pair": "Fe–Fe", "distance_Å": 6.12, "neighbours": 2, "spins": "parallel", "J_meV": -0.36}, {"pair": "Fe–Fe", "distance_Å": 8.93, "neighbours": 8, "spins": "opposed", "J_meV": -0.08}]}, "structure": {"cell": {"a": 5.956, "b": 15.681, "c": 6.125}, "sites": [["Ba", "8h", 0, 0.1183, 0.5043], ["Fe", "4e", 0, 0.25, 0.0613], ["In", "4a", 0, 0, 0], ["O", "4c", 0.25, 0.25, 0.25], ["O", "8g", 0.25, 0.0124, 0.25], ["O", "8h", 0, 0.1436, 0.9293]], "relaxed_in": "r²SCAN+U (U = 2.5 eV on Fe)", "starting_structure": "a guess, made by putting other elements into another crystal's structure, and relaxing or resizing it with learned potentials"}, "ground_state": {"method": "r²SCAN+U", "program": "dft", "energy_above_hull_meV_per_atom": 0, "magnetic_order": "antiferromagnetic"}, "notes_on_the_results": {"notes": ["In this calculation it is an insulator. The moment on O3 (0.20 μB) counts as induced, and not as a spin.", "All of one atom's couplings add up to: Fe +231 meV. In such a sum each counts as positive where it favours this order. The model fades them out between 7 and 14 Å, and each sum is of the faded ones, though the chief couplings are given whole. In the model, parallel spins lie 231 meV per spin above this order, with the structure held.", "In the model this order is stable against every small turn, so no spiral, canting or other order lies lower.", "In a classical Monte Carlo (UppASD) it orders at 78 K, against 892 K in mean field. Its couplings of over a twentieth of the strongest join the spins only into chains. The Monte Carlo's figure then rests on what little holds the order together, and on the shape of the sample that was simulated, so it isn't given as a value. Whether and where the real crystal orders would also depend on quantum fluctuations and on the anisotropy, which is left out.", "The remaining notes are on the crystal's structure and ground state.", "The crystal's relaxation began in space group Ima2 with 18 atoms in the primitive cell, and ended within 0.03 Å of the higher symmetry of space group Imma."]}, "run_times": {"this_property": ["r²SCAN single point (36 atoms, 32 k-points, spin-polarised, light settings): 14 s on 16 vCPUs (AMD EPYC).", "r²SCAN single point with exchange couplings (36 atoms, 36 k-points, spin-polarised): 8.9 min on 16 vCPUs (AMD EPYC).", "UppASD, classical Heisenberg Monte Carlo temperature scan with the model's ground state and spin waves (4 spins and 160 couplings per cell, supercells of some thousands of spins): 22 s on 16 vCPUs (AMD EPYC).", "Together these used 2.5 vCPU-hours."]}}